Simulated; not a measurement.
{"material": "amorphous Si₄₀As₂₄Se₃₆", "family": "infrared chalcogenide glasses", "design": {"base": "Se", "second": "Si", "second_percent": 40, "third": "As", "third_percent": 24, "fourth": null, "fourth_percent": 0}, "nominal_atomic_percent": {"As": 24.0, "Se": 36.0, "Si": 40.0}, "method": "One cell of this glass, which learned potentials quenched from the melt and DFT then relaxed. One cell's values scatter about the glass's. The melts were cooled under a load, which was chosen to bring six trial glasses near their measured densities. So fast a quench leaves more disorder than a real glass has, and the composition may really crystallise or unmix. VASP then calculated the cells in r²SCAN+rVV10 at one k-point, without spin. A cell counts as relaxed if no force is over 0.15 eV/Å. A learned potential proposes how the ions follow a strain or a field, and directions in which it slides are pinned. That can leave one cell's modulus a fifth too high. The moduli are Voigt's averages, an upper bound. Neighbours are counted within 0.4 Å of the sum of their covalent radii but not across four-membered rings, and their means are over the atoms. The mean bond length averages each kind of bond's median. The formation energy is from the elements' crystals and molecules, whose runs had their own cutoff and k-meshes, with no correction. The electrons' responses are plain r²SCAN's. The spectrum is of independent electrons on a finer mesh, with the empty bands raised by HSE06's shift. Tauc's line is fitted where α is 100,000 to 400,000 per cm. The index is at 1550 nm, from that spectrum alone. The index leaves out the defects' absorption, below the Tauc gap or under 0.25 eV in r²SCAN. A nearly gapless cell's index can be a fifth from the others'.", "check_against_measurements": {"summary": "Against measurements on chalcogenide films and glasses, this method's mean error, and its root-mean-square error in a change, were: density 3% low and 4% (32 cases, and 1 with no value); Young's modulus 14% low and 20% (32 cases); index 7% high and 11% (18 cases); dielectric constant κ 4% high and 24% (8 cases, and 2 with no value); Tauc gap 22% low and 29% (27 cases). Over amorphous materials of all sorts, they were 1% high and 2% for 50 bond lengths, and 1% high and 13% for 53 coordination numbers. Between like materials the Tauc gap did no better than predicting no change. There were too few cases to judge dielectric constant κ. No formation energy or thermal conductivity was compared.", "properties": {"density": {"bar": "met", "least_change_taken_as_resolved": "10%"}, "Young's modulus": {"bar": "missed, with an error in a change of 20%, against a bar of 13% and 44% for predicting no change", "least_change_taken_as_resolved": "22%"}, "refractive index": {"bar": "missed, with an error in a change of 11%, against a bar of 3.5% and 22% for predicting no change", "least_change_taken_as_resolved": "13%"}, "mean bond length": {"bar": "missed, with an error in a change of 2.7% among films, against a bar of 2% and 22% for predicting no change", "least_change_taken_as_resolved": "4%"}, "mean coordination number": {"bar": "missed, with an error in a change of 13% (15% among films), against a bar of 10% and 69% for predicting no change", "least_change_taken_as_resolved": "17%"}}, "failed": {"Tauc gap, between like materials": "an error in a change of 29%, against a bar of 9% and 24% for predicting no change"}}, "atoms_in_the_cell": {"As": 24, "Se": 36, "Si": 40}, "density_g_per_cm3": 3.552, "youngs_modulus_gpa": 32.542, "mean_coordination": 3.04, "mean_bond_length_angstrom": 2.356, "formation_energy_ev_per_atom": -0.168, "static_dielectric_constant": 8.643, "refractive_index": 2.719, "tauc_gap_ev": 1.755, "bulk_modulus_gpa": 20.692, "shear_modulus_gpa": 13.144, "electronic_dielectric_constant": 7.034, "hse06_gap_between_levels_at_gamma_ev": 1.12, "failures": [], "structure_from_the_learned_potential": {"cubic_cell_side_angstrom": 13.836, "positions_angstrom": {"As": [[11.329, 10.989, 0.045], [12.274, 13.25, 10.711], [3.432, 11.593, 12.508], [9.459, 8.527, 3.074], [7.224, 1.058, 3.758], [2.14, 4.811, 6.168], [7.079, 8.689, 2.249], [5.73, 11.202, 11.619], [9.768, 2.411, 2.283], [9.86, 6.424, 8.009], [9.876, 5.543, 0.989], [7.6, 8.809, 13.703], [10.746, 8.717, 13.151], [1.74, 12.632, 2.819], [7.97, 6.817, 6.48], [8.889, 13.363, 12.423], [0.027, 11.021, 13.666], [4.469, 12.999, 6.768], [5.484, 3.648, 5.279], [12.11, 13.731, 0.917], [3.275, 0.757, 3.058], [7.644, 12.628, 8.933], [9.133, 0.023, 2.549], [2.252, 12.22, 10.439]], "Se": [[8.996, 3.001, 6.558], [5.991, 12.252, 1.193], [12.504, 6.016, 11.448], [6.515, 4.277, 8.914], [6.142, 10.094, 7.717], [12.704, 4.069, 7.276], [12.921, 1.661, 4.07], [1.069, 13.749, 6.277], [1.838, 0.755, 13.409], [13.039, 7.515, 2.286], [6.689, 1.844, 0.279], [8.597, 5.719, 11.469], [12.822, 11.412, 7.837], [0.784, 4.927, 4.154], [1.744, 5.716, 13.637], [12.478, 11.561, 4.186], [5.97, 5.506, 0.265], [7.589, 4.999, 3.42], [0.961, 3.202, 11.049], [2.306, 9.913, 7.245], [9.953, 9.726, 6.277], [4.037, 6.505, 3.187], [4.434, 9.82, 4.406], [10.213, 13.665, 6.326], [3.394, 2.344, 8.593], [13.316, 3.591, 0.877], [2.138, 6.397, 9.962], [9.468, 2.074, 10.141], [5.804, 7.785, 10.548], [4.708, 6.976, 7.068], [7.611, 11.446, 5.038], [5.807, 1.449, 10.946], [13.287, 7.765, 6.206], [10.981, 5.149, 4.451], [9.987, 10.257, 10.182], [2.352, 8.878, 1.081]], "Si": [[10.058, 4.41, 12.723], [13.565, 9.421, 10.754], [6.518, 0.222, 7.494], [7.187, 4.479, 6.764], [7.699, 13.673, 0.659], [7.962, 13.613, 5.662], [11.324, 8.226, 7.362], [2.878, 10.133, 9.449], [0.04, 13.407, 4.275], [11.95, 9.679, 9.087], [6.183, 6.448, 2.328], [10.568, 4.603, 6.712], [3.15, 9.204, 12.771], [8.754, 2.846, 0.161], [0.11, 11.636, 11.387], [5.372, 11.873, 4.878], [3.483, 2.803, 6.352], [7.828, 0.451, 10.482], [4.181, 5.616, 5.293], [0.86, 5.406, 11.561], [12.086, 1.959, 1.951], [5.389, 13.4, 3.137], [10.052, 1.841, 12.344], [13.038, 5.61, 5.592], [11.27, 11.612, 6.15], [3.121, 0.671, 5.462], [12.155, 0.875, 12.594], [9.0, 6.552, 4.33], [5.162, 9.846, 9.756], [8.02, 6.44, 13.54], [10.915, 7.607, 1.352], [10.642, 11.848, 11.74], [0.142, 2.229, 12.963], [12.864, 8.059, 12.47], [1.915, 8.54, 10.79], [5.512, 8.956, 12.506], [5.661, 2.12, 8.771], [4.357, 9.186, 6.589], [0.553, 13.135, 0.818], [0.562, 7.607, 0.402]]}}, "structure_relaxed_by_dft": {"cubic_cell_side_angstrom": 13.916, "positions_angstrom": {"As": [[11.44, 11.091, 0.037], [12.381, 13.319, 10.771], [3.377, 11.644, 12.597], [9.432, 8.682, 3.106], [7.277, 1.043, 3.784], [2.205, 4.786, 6.169], [7.07, 8.758, 2.247], [5.69, 11.268, 11.709], [9.854, 2.445, 2.296], [9.961, 6.452, 8.098], [9.813, 5.627, 0.993], [7.548, 8.85, 13.77], [10.754, 8.836, 13.287], [1.828, 12.695, 2.79], [8.032, 6.838, 6.604], [8.843, 13.271, 12.454], [0.051, 11.129, 13.733], [4.546, 13.07, 6.753], [5.551, 3.717, 5.317], [12.233, 13.804, 0.969], [3.324, 0.767, 3.052], [7.638, 12.629, 9.017], [9.192, 0.042, 2.546], [2.271, 12.302, 10.485]], "Se": [[9.063, 3.028, 6.531], [6.008, 12.365, 1.153], [12.52, 6.171, 11.474], [6.625, 4.209, 8.975], [6.166, 10.135, 7.78], [12.748, 4.029, 7.267], [13.096, 1.667, 4.047], [1.15, 13.837, 6.267], [1.809, 0.812, 13.43], [13.006, 7.527, 2.31], [6.821, 1.943, 0.278], [8.603, 5.789, 11.553], [12.943, 11.432, 7.904], [0.797, 4.996, 4.207], [1.671, 5.806, 13.694], [12.679, 11.599, 4.246], [5.968, 5.544, 0.278], [7.623, 5.118, 3.521], [0.868, 3.271, 11.106], [2.333, 9.995, 7.287], [10.132, 9.727, 6.245], [4.048, 6.509, 3.171], [4.467, 9.89, 4.422], [10.317, 13.689, 6.328], [3.464, 2.321, 8.597], [13.344, 3.627, 0.859], [2.103, 6.453, 10.038], [9.529, 2.037, 10.305], [5.757, 7.847, 10.629], [4.764, 7.037, 7.023], [7.668, 11.494, 5.066], [5.851, 1.425, 11.0], [13.461, 7.757, 6.431], [11.06, 5.312, 4.499], [10.058, 10.319, 10.252], [2.244, 8.936, 1.101]], "Si": [[10.176, 4.489, 12.788], [13.654, 9.497, 10.857], [6.609, 0.156, 7.557], [7.263, 4.491, 6.821], [7.72, 13.819, 0.67], [8.03, 13.67, 5.706], [11.441, 8.261, 7.45], [2.866, 10.196, 9.501], [0.114, 13.49, 4.257], [12.033, 9.732, 9.185], [6.215, 6.488, 2.328], [10.632, 4.645, 6.726], [3.092, 9.244, 12.883], [8.98, 2.81, 0.086], [0.135, 11.72, 11.442], [5.431, 11.936, 4.872], [3.555, 2.787, 6.357], [7.86, 0.383, 10.514], [4.217, 5.667, 5.28], [0.769, 5.481, 11.623], [12.16, 1.974, 1.959], [5.439, 13.46, 3.125], [10.027, 1.468, 12.457], [13.142, 5.655, 5.672], [11.412, 11.655, 6.183], [3.202, 0.667, 5.454], [12.223, 0.798, 12.688], [9.042, 6.695, 4.41], [5.154, 9.923, 9.82], [8.013, 6.5, 13.603], [10.86, 7.668, 1.391], [10.766, 11.904, 11.79], [0.057, 2.269, 13.015], [12.863, 8.176, 12.572], [1.908, 8.586, 10.87], [5.462, 9.015, 12.595], [5.74, 2.062, 8.813], [4.39, 9.269, 6.617], [0.597, 13.258, 0.81], [0.452, 7.652, 0.426]]}}, "run_times": ["melt and quench on a learned NEP in LAMMPS, and an anneal on PET-MAD-S 1.6, 6 runs (100 atoms): 1,174 to 1,411 s each on 4 vCPUs (AMD EPYC).", "r²SCAN+rVV10 relaxation in VASP, 6 runs (100 atoms): 239 to 1,836 s each on 16 vCPUs (AMD EPYC, Intel Xeon).", "r²SCAN response to a field in VASP, 4 runs (100 atoms): 1,547 to 1,639 s each on 16 vCPUs (AMD EPYC).", "r²SCAN+rVV10 force constants in VASP, 4 runs (100 atoms): 443 to 770 s each on 16 vCPUs (AMD EPYC, Intel Xeon).", "r²SCAN+rVV10 elastic constants in VASP, 6 runs (100 atoms): 708 to 1,262 s each on 16 vCPUs (AMD EPYC, Intel Xeon).", "HSE06 levels in VASP, 4 runs (100 atoms): 86 to 174 s each on 16 vCPUs (AMD EPYC, Intel Xeon).", "r²SCAN optical spectrum in VASP, 4 runs (100 atoms): 341 to 521 s each on 16 vCPUs (AMD EPYC, Intel Xeon)."]}